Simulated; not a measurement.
{"formula": "YTi4Ir5", "space_group": "P4/mmm", "property": "orbital make-up of the electronic states", "method": {"name": "r²SCAN, with Löwdin's projections of the states", "program": "our DFT code", "known_error": "In our tests on 61 crystals, our DFT code and VASP agreed within 0.05 eV on a centre and 1 point on a share nine times in ten, but another choice of orbitals often changes a share by 10 to 60% of itself, and typically moves a centre by 0.1 eV, or by 0.3 for an early metal's d and 0.7 for a metal's p."}, "notes": ["Our DFT code projects the states on free atoms' orbitals, made orthogonal by Löwdin's method, and our own script averages over energy, so counts and shares are approximate.", "A shell's centre is the mean energy of the middle 80% of its filled states, over all its element's atoms, and its marks are the means around their 10% and 90% points. Its count includes its share of the bonds, so a formally empty shell has one too.", "Energies are from the Fermi level, and states are counted down to −12 eV, or −17 for Y 4d and Ti 3d. A shell may have gaps between its marks, so its centre is a mean and needn't be a level. Weight in a distant band can pull a mark far out, and the centre too.", "Densities of states are of both spins, and are converged to about 5%, except beside narrow peaks and in dips. Those at the Fermi level are averaged over about 0.1 eV, so beside a steep edge they take in its tail.", "The rest of the states lies in shells that aren't named, such as most elements' outer s, or in no orbital, as between the atoms. Most metals' empty p shells aren't projected on, so their neighbours' counts and shares take in part of that weight.", "The d shell of Y is wide enough to take in part of the neighbours' states, so its weight in the filled states and at the Fermi level can be too high.", "These states are calculated without spin–orbit coupling, which would split Ir 5d."], "caution": "The crystal's structure or ground state is in some doubt; see the notes after the results.", "values": {"filled_shells": {"Y 4d": {"electrons_per_atom": 2.2, "centre_eV": -2.5, "lower_mark_eV": -5.1, "upper_mark_eV": -0.6}, "Ti 3d": {"electrons_per_atom": 2.8, "centre_eV": -3.42, "lower_mark_eV": -5.7, "upper_mark_eV": -0.6}, "Ir 5d": {"electrons_per_atom": 8.0, "centre_eV": -3.79, "lower_mark_eV": -5.6, "upper_mark_eV": -1.9}}, "states_at_the_fermi_level_per_eV_per_atom": 0.81, "mean_states_per_eV_per_atom_in_ranges_from_the_fermi_level": {"−1.5 to 0 eV": 0.41, "−0.3 to 0 eV": 0.56, "0 to 0.3 eV": 1.25, "0 to 1.5 eV": 1.49}, "shares_at_the_fermi_level_percent": {"Ti 3d": 50, "Ir 5d": 38, "Y 4d": 3, "the rest": 9}, "states_at_the_fermi_level_per_eV_per_atom_of_its_element": {"Y 4d": 0.25, "Ti 3d": 1.02, "Ir 5d": 0.62}}, "structure": {"cell": {"a": 3.096, "c": 16.588}, "sites": [["Y", "1a", 0, 0, 0], ["Ti", "2g", 0, 0, 0.2164], ["Ti", "2g", 0, 0, 0.4069], ["Ir", "1d", 0.5, 0.5, 0.5], ["Ir", "2h", 0.5, 0.5, 0.1318], ["Ir", "2h", 0.5, 0.5, 0.3159]], "relaxed_in": "r²SCAN", "starting_structure": "a calculated one from the Alexandria database"}, "ground_state": {"method": "r²SCAN", "program": "our DFT code", "energy_above_hull_meV_per_atom": 62, "magnetic_order": "ferromagnetic", "kind_of_order_is_decided_in_this_method": false}, "notes_on_the_results": {"notes": ["Within 1.5 eV of the Fermi level the density of states, per eV and atom and averaged over about 0.1 eV, is highest (1.84) at +1.00 eV. Within 1.5 eV of the Fermi level it is lowest (0.24) at −1.05 eV.", "The remaining notes are on the crystal's structure and ground state.", "The magnetic order is undecided, since the lowest states are too close to rank with confidence. DFT often gives a metal weak moments that the real one lacks, so this one's may not be real.", "Spin–orbit coupling takes the ground state's largest spin moment from 0.25 to 0.16 μB."]}, "run_times": {"this_property": ["Our DFT code, r²SCAN single point with density of states, 2 runs (10 atoms, 1,764-point k-mesh for the density of states, spin-polarised): 46 s (363 k-points) and 11 min (1,156 k-points) on 16 vCPUs (Intel Xeon)."]}}